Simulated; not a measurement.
{"film": "amorphous Sn–Zn oxide (Sn:Zn = 1:1)", "defect": "one added H", "series": "Added H atoms in amorphous Sn–Zn oxide (Sn:Zn = 1:1), from site to site", "method": "Plane-wave PAW DFT in our DFT code, at the one k-point (¼, ¼, ¼) and at the film's own fixed lattice. r²SCAN found the structures, with the middle of a smooth cutoff at 330 eV in the searches and then at 540 eV. HSE06, DD-PBE0 and HISS are single points at those structures, at 510 eV. DD-PBE0 has 1/ε∞ = 0.263 of exact exchange, by the film's calculated ε∞, and HISS is a double range-separated hybrid. An even number of electrons was relaxed without spin, and then tested for a lower magnetic state in r²SCAN, but in the hybrids only at saddles with a narrow gap. \"HSE06, relaxed\" is no single point, but has each structure converged again in HSE06. At each charge DFT relaxed starting structures about the site, and for a full shell that stayed there a learned potential proposed more. The lowest form at the site was taken, which needn't be the lowest in the cell. Where hops were searched, it then settled, step by step, into any lower minimum that it reaches with its electrons kept, either over less than 0.2 eV or, if that minimum is no hop away, by a way no higher than its lowest hop. Values are for the settled form unless they say otherwise. H was searched throughout one sphere, of radius 3.5 Å about an O, so its forms lie at different places. At +1 it's a hydroxyl. At −1 it was searched as H⁻ on metal, and separately as a hydroxyl beside two electrons that metals trap within 4.2 Å of the H, and a level takes the lower of those in each method unless it says otherwise. That second search mostly began by drawing two metals together as the O between them made way, or by making room for a lone pair on any Sn, Sb or Ge. It had no learned potential, hops or settling, so how fast its form arises is unknown, and charge 0 wasn't started from it. A formation energy has the Fermi level at the conduction edge, counts O from ½O₂ and H from ½H₂ at rest, and has Kumagai and Oba's correction for a charge's images. A level (q/q′) is the Fermi level at which those charges tie. Levels are counted from the same method's conduction edge in the perfect cell, with its atoms at rest, so a negative one is in the gap and a positive one in the band. That edge is at Γ, from a 2×2×2 mesh. Electrons that spread over more than a quarter of the atoms are the band's, and give no value. Atoms' shares and charges, lengths and harmonic wavenumbers are r²SCAN's. A free energy adds the ideal gas and three modes for each atom that comes or goes, and no other change in the film's vibrations or edges. To see whether the glass itself had relaxed, each full shell's form was undone, with any missing O put back in the best of up to 25 holes. A form one hop away wasn't, and may include such a gain. It's the end of one of the lowest few hops, and others may end lower. A metal counts as bonded to O and to H within 2.6 and 2.35 Å for Sn and 2.5 and 2.25 Å for Zn. A bond to O is broken or made if it passes that by 0.15 Å on both sides. Coordinates are in Å from the O, the vacant site, the H or the middle of two H.", "film's_making": "The film is modelled by 6 cubic and periodic cells of 155 atoms, with no surface and no hydrogen of their own. They're fully oxidised (Sn at +4, Zn at +2), so no cation dopes them, and they have no carriers. A learned potential cooled each from a melt, at 30 K/ps from 1,900 to 700 K, at no pressure. Its cations began mixed at random, and cells so small can't show whether they would separate. r²SCAN relaxed the cells to zero pressure, though a cube keeps a shear stress, mostly of 1 to 2 GPa, and aged them: it put a vacancy (neutral, and +2) or a proton at each O, or a hydride beside each metal atom, relaxed, undid that and relaxed again, and kept forms that were over 0.04 eV lower with no O–O or metal–metal bond. A wider search can still find lower ones. A sputtered or ALD film isn't made so, and its structure may differ.", "known_errors": "A random sample of defects was repeated, across some tens of amorphous oxides of In or Sn with various other cations. At the same structures, 34 r²SCAN levels differed in VASP by 0.03 eV, and 70 formation energies by 0.05 (root mean squares; 2 and 4% of the gap). From each method's conduction edge, 136 levels lay on average 0.53 eV higher in r²SCAN than in the RPA with G₀W₀'s edge, and 0.38 higher in HSE06 (20 and 14% of G₀W₀'s gap). DD-PBE0's and HISS's differed from the RPA's by 2 and 4% of it (root mean squares), though their gaps are 19 and 23% wider. None of those was a one-electron level, or that of a hydroxyl's own search. At 16 sites in ten oxides with other cations than In, Ga and Zn, about 50% more starts were added to r²SCAN's search for a hydroxyl at −1. Fourteen kept their energy within 0.05 eV. One came out 0.09 eV higher, and one 0.74 lower, which lowers its level by about a third of r²SCAN's gap. The following tests are of the same methods in amorphous In–Ga–Zn oxides. At 34 sites r²SCAN's search was repeated with twice the effort and another seed. Of their 60 forms, 49 kept their energy within 0.05 eV. Seven came out lower, by up to 0.4 eV (about 30% of r²SCAN's gap), and four higher, by up to 0.75. Forms in five compositions were relaxed again in cells eight times as large, in r²SCAN at the lower cutoff and with no new search. Some bare vacancies then gave their electrons to the band, and fell by 0.4 to 1.5 eV (30% of r²SCAN's gap or more), so the small cell can hold forms that a film wouldn't. They were all three neutral ones whose filled level lay within 0.3 eV of the conduction edge, three of 13 from there to 0.7, and seven of nine at +1 within 0.6, but none of 13 deeper forms. With electrons kept at the defect, 39 levels moved by 0.05 eV (root mean square; 4% of that gap), and 81 formation energies by 0.06, but 20 others, in which more than five atoms move over 0.5 Å, by 0.18 (15%). Those tests were made before the hydroxyl was searched at −1. With about twice the starts its energy stayed within 0.05 eV at 17 of 24 sites, fell at six, by up to 0.3 eV (about 25% of r²SCAN's gap), and rose at one, by 0.4. A site then also starts from the whole cell's other minima, which lowered about one in eight, by a median of 0.3 eV and up to 1.2. Others may be missed by as much. In cells eight times as large, 20 forms with two electrons trapped beside one H were relaxed again too. Five of the nine whose filled level lay over r²SCAN's conduction edge or within 0.3 eV of it gave them to the band, but none of 11 deeper ones. With their electrons kept, their levels moved by 0.05 eV (root mean square; 3% of r²SCAN's gap). With the hydroxyl, 13 r²SCAN levels differed in VASP by 0.02 eV (2% of the gap), and 11 lay on average 0.57 eV over the RPA's, HSE06's 0.36 over, DD-PBE0's 0.04 under and HISS's 0.06 over (19, 12, 1 and 2% of G₀W₀'s gap). The correction for images puts its whole charge at the H, which by a model of two point charges lowers its level by about 0.02 eV.", "lab_check": "Nothing that this method gives for defects in this film has been checked against measurements. Against six measured amorphous oxides with Sn or Mg, HSE06's gaps were on average 31% too narrow, and HISS's and DD-PBE0's 12 and 15% off (root mean squares). What follows is of the same method in oxides of In, Ga and Zn alone. We found no measured thermodynamic level or formation energy of this defect in an amorphous film, so those and their trends with composition are unchecked. r²SCAN and HSE06 make H a shallow donor in crystalline ZnO, In₂O₃ and β-Ga₂O₃, as H or muonium is observed to be, while DD-PBE0 and HISS put its (+1/−1) level 0.3 eV under β-Ga₂O₃'s conduction edge. In dense amorphous InGaZnO₄ each method makes the lowest H⁺ stabler than the lowest H⁻ up to the conduction edge, in all eight cells, and in HSE06 no neutral atom was stable at any of 58 sites, as measured carriers and muons imply. A hydroxyl beside two trapped electrons, which was searched after that check, is stabler than the cell's lowest H⁺ at the edge in one of them in DD-PBE0 and HISS, and in none in r²SCAN or HSE06. With no bar set, H⁻'s filled level there (at the 50 or so sites where it stood out from the valence band) was on average 27% shallower in HSE06 than a measured state that grows with H but may be OH's, and 3 to 6% deeper in HISS and DD-PBE0. Five of hydrogen's harmonic wavenumbers in crystalline ZnO and In₂O₃ were 5.3% from measured ones in r²SCAN (root mean square, with the stretches' anharmonicity taken out), which just misses our bar of 5%. HSE06's gap of amorphous InGaZnO₄ is 21% under measured ones, and DD-PBE0's and HISS's are 8 to 9% over.", "cell": {"atoms": "Sn31 Zn31 O93", "side_Å": 12.52, "film's_density_g/cm³": 6.2}, "site": "cell 5, site 131, an O that was chosen at random, apart from its cell's others", "cell's_gap_eV": {"r²SCAN": 1.27, "HSE06": 2.38, "DD-PBE0": 3.2, "HISS": 3.33, "HSE06, relaxed": 2.44}, "calculated_static_permittivity_in_the_correction": 13.5, "charges": [{"charge": "+1", "starting_structures": "58, of which 8 went to another place or bonding", "hydrogen_is": "a hydroxyl", "hydrogen": [{"nearest_O_Å": 0.984, "next_O_Å": 1.75, "between_those_O_Å": 2.67, "nearest_O's_metals": "Zn at 1.94 Å (4 O), Sn at 2.11 Å (6 O)", "Bader_charge_e": 0.62}], "from_the_chosen_site_Å": 1.17, "film's_change": {"furthest_move": "Zn by 0.64 Å", "move_over_0.5_Å": "1 Zn and 1 O", "bonds_broken": "1 Zn–O", "bonds_made": "1 Zn–O"}, "atoms_within_3.5_Å_xyz": "H 0.00 0.00 0.00; O 0.70 0.29 0.63; O -1.51 -0.78 -0.41; Zn -0.16 1.32 2.03; O 1.52 -1.51 -1.24; Sn 1.87 -1.47 0.75; Zn -2.43 1.05 0.25; O 0.21 -2.35 1.57; O -0.57 0.19 -2.85; Sn -1.57 -2.51 0.58; Zn 1.24 -0.36 -2.75; O -1.64 2.38 1.36; Sn -2.27 -0.81 -2.28; O 0.27 2.88 -1.71; O -2.26 -1.36 2.10; O -2.77 1.22 -1.72", "H's_wavenumbers_cm⁻¹": [3346, 1183, 757], "formation_energy_eV": {"r²SCAN": -1.28, "HSE06": -1.13, "DD-PBE0": -0.78, "HISS": -0.81, "HSE06, relaxed": -1.08}, "of_which_the_images'_correction_in_r²SCAN_eV": 0.11}, {"charge": "0", "searched_without": "any start from the hydroxyl beside trapped electrons, which with one electron may be a form too, and the lowest", "starting_structures": "2, of which 2 gave electrons to the conduction band", "no_form": "r²SCAN found none here, and the hybrids weren't tried."}, {"charge": "−1", "searched_as": "H⁻ on metal", "starting_structures": "45, of which 7 went to another place or bonding and 5 gave electrons to the conduction band", "hydrogen_is": "H on metal", "hydrogen": [{"nearest_O_Å": 2.391, "its_metals": "Sn at 1.77 Å (5 O), Zn at 2.02 Å (4 O)", "Bader_charge_e": -0.4}], "from_the_chosen_site_Å": 2.74, "film's_change": {"furthest_move": "O by 1.12 Å", "move_over_0.5_Å": "1 O and 2 Zn", "bonds_broken": "1 Sn–O and 1 Zn–O", "bonds_made": "1 Sn–O and 3 Zn–O"}, "atoms_within_3.5_Å_xyz": "H 0.00 0.00 0.00; Sn -0.43 0.02 -1.71; Zn -1.44 -1.13 0.86; O -0.98 0.27 2.16; O -2.12 -1.08 -1.13; O 1.35 1.06 -2.02; O 1.62 -1.56 1.51; O -1.15 2.02 -1.74; O 0.20 -1.90 -2.21; Zn 0.54 -0.73 2.86; O -0.71 -2.99 0.25; Zn 0.66 2.80 -1.29; Zn 3.04 0.87 -1.18", "H's_wavenumbers_cm⁻¹": [1716, 849, 569], "highest_filled_Kohn–Sham_level_with_over_8%_on_H,_where_near_or_over_the_valence_edge_eV": {"r²SCAN": -0.97, "HSE06": -1.9, "DD-PBE0": -2.71, "HISS": -2.73, "HSE06, relaxed": -1.96}, "formation_energy_eV": {"r²SCAN": 1.24, "HSE06": 1.19, "DD-PBE0": 0.83, "HISS": 0.94, "HSE06, relaxed": 1.15}, "of_which_the_images'_correction_in_r²SCAN_eV": 0.09, "to_add_for_a_free_energy_eV": {"for its H, against 0.05 bar of H₂": {"100 °C": 0.31}}}, {"charge": "−1", "searched_as": "a hydroxyl beside two trapped electrons", "starting_structures": "120, of which 58 gave electrons to the conduction band, 11 went to another place or bonding and 13 trapped their charge elsewhere in the film", "hydrogen_is": "a hydroxyl", "hydrogen": [{"nearest_O_Å": 0.981, "next_O_Å": 1.85, "between_those_O_Å": 2.75, "nearest_O's_metals": "Zn at 1.98 Å (4 O), Sn at 2.12 Å (6 O)", "Bader_charge_e": 0.6}], "trapped_electrons": {"of_the_highest_filled_level": "Sn with 5 O has 24% (and gains 0.84 e), Zn with 4 O has 7% (and gains 0.12 e)", "closest_of_those_metals": "Sn–Zn at 2.80 Å, against 3.31 in the perfect film"}, "from_the_chosen_site_Å": 1.12, "film's_change": {"furthest_move": "O by 1.03 Å", "move_over_0.5_Å": "3 O and 4 Zn", "bonds_broken": "1 Sn–O and 3 Zn–O", "bonds_made": "3 Sn–O and 4 Zn–O"}, "atoms_within_3.5_Å_xyz": "H 0.00 0.00 0.00; O 0.66 0.30 0.66; O -1.48 -0.99 -0.51; O 1.52 -1.46 -1.20; Sn 1.82 -1.47 0.81; Zn -0.25 1.30 2.10; Zn -2.32 1.00 0.02; O 0.22 -2.25 1.80; Zn 1.19 -0.39 -2.76; O -0.66 0.02 -2.97; Sn -1.44 -2.64 0.63; O -1.65 2.35 1.27; Sn -1.15 2.02 -2.31; O -2.24 -1.48 2.11; Sn -2.28 -1.08 -2.37", "H's_wavenumbers_cm⁻¹": [3420, 1126, 710], "trapped_electrons'_Kohn–Sham_level_eV": {"r²SCAN": 0.12, "HSE06": -0.33, "DD-PBE0": -1.05, "HISS": -0.72, "HSE06, relaxed": -0.61}, "formation_energy_eV": {"r²SCAN": 0.6, "HSE06": 0.59, "DD-PBE0": 0.26, "HISS": 0.61, "HSE06, relaxed": 0.51}, "of_which_the_images'_correction_in_r²SCAN_eV": 0.07, "relaxed_at_+1,_in_r²SCAN_at_the_lower_cutoff": {"over_the_form_given_at_+1_eV": 0.01, "film's_furthest_atom_from_its_first_place_Å": 0.72}}], "level_(+1/−1)_from_the_conduction_edge_eV": {"r²SCAN": 0.94, "HSE06": 0.86, "DD-PBE0": 0.52, "HISS": 0.71, "HSE06, relaxed": 0.79}, "that_level_with_each_form_at_−1_eV": {"searched as H⁻ on metal": {"r²SCAN": 1.26, "HSE06": 1.16, "DD-PBE0": 0.81, "HISS": 0.88, "HSE06, relaxed": 1.11}, "searched as a hydroxyl beside two trapped electrons": {"r²SCAN": 0.94, "HSE06": 0.86, "DD-PBE0": 0.52, "HISS": 0.71, "HSE06, relaxed": 0.79}}, "stable_charge_at_the_conduction_edge,_before_any_hop": {"r²SCAN": "+1", "HSE06": "+1", "DD-PBE0": "+1", "HISS": "+1", "HSE06, relaxed": "+1"}, "those_methods_agree_on_it": true, "notes": ["In the second form at −1, in r²SCAN, the highest filled level lies over the conduction edge or within 0.3 eV of it, so in a larger cell the band may take its electrons."], "note_on_the_runs": "A run of rough relaxations has up to four, with the time of all and the steps of the longest.", "run_times": ["rough r²SCAN relaxations of a search, in our DFT code, 64 runs (155 to 156 atoms): 78 to 2,631 s each on 4 vCPUs (AMD EPYC, Intel Xeon).", "relaxations with a learned potential, and not DFT, 2 runs (156 atoms): 7 s each on one shared H100.", "r²SCAN relaxation and single point, in our DFT code, 6 runs (155 to 156 atoms): 154 to 328 s each on 8 vCPUs (AMD EPYC, Intel Xeon).", "single points in HSE06, DD-PBE0, HISS, with the search for lower states, in our DFT code, 4 runs (155 to 156 atoms): 39 to 50 s each on one H100.", "HSE06 relaxation and single point, in our DFT code, 4 runs (155 to 156 atoms): 22 to 31 s each on one H100.", "r²SCAN force constants by finite differences, in our DFT code, 3 runs (156 atoms): 315 to 741 s each on 8 vCPUs (AMD EPYC, Intel Xeon).", "the molecule H₂ in each method, in our DFT code (2 atoms): 148 s on 8 vCPUs (AMD EPYC).", "single points in r²SCAN, HSE06, DD-PBE0, HISS, with the search for lower states, in our DFT code (155 atoms): 114 s on one H100.", "single points in HSE06, with the search for lower states, in our DFT code (155 atoms): 35 s on one H100."]}